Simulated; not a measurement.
{"formula": "Hf2ZrPdCu2Al3", "space_group": "Amm2", "property": "optical response and colour of a metal", "method": {"name": "r²SCAN", "program": "dft", "known_error": "In our tests on 21 metals, its reflectance near 633 nm missed the measured one by 4 percentage points in the median, but by 19 to 28 in copper, TiN and AuAl₂, and in an earlier test by 38 in VN."}, "notes": ["The spectrum is that of independent particles, without local fields or spin–orbit coupling. The free electrons' damping isn't calculated, but taken as 0.1 eV. The transitions between bands are smeared by 0.1 eV, and their lifetimes, which would smooth peaks and dips, are left out.", "A reflectance is a flat surface's at normal incidence, and the colour is that of its mirror reflection in daylight. They and ε are means over polarisations. The film is free-standing and has that mean ε, and the sunlight is AM1.5G. The sphere is far smaller than the wavelength, and a value for a range is a mean over photon energy.", "r²SCAN puts the filled d bands of Cu too high, so any transitions from them begin too low, in a true metal by some tenths of an eV.", "The lowest plasmon is taken as the first energy at which ε₁ rises through zero with an ε₂ under 2, or under 5 if that zero is sharp. The strongest peak of energy loss can lie far higher. Over 8 eV ε₁ often grazes zero, so the plasmon can be many eV wide, and another zero could have counted. Its energy hasn't been tested against measurement."], "structure": {"cell": {"a": 4.044, "b": 11.36, "c": 6.51}, "sites": [["Hf", "4d", 0, 0.2117, 0], ["Zr", "2a", 0, 0, 0.3643], ["Pd", "2a", 0, 0, 0.7932], ["Cu", "4e", 0.5, 0.1685, 0.2869], ["Al", "2b", 0.5, 0, 0.0389], ["Al", "4e", 0.5, 0.1245, 0.6624]], "relaxed_in": "r²SCAN", "starting_structure": "a calculated one from the Open Quantum Materials Database"}, "values": {"unscreened_plasma_energy_of_free_electrons_eV": 2.77, "least_unscreened_plasma_energy_over_polarisations_eV": 1.94, "polarisation_of_plasmon_and_onset": "along a", "lowest_plasmon_eV": 16.0, "interband_onset_eV": null, "reflectance_percent": {"450 nm": 50, "550 nm": 51, "633 nm": 53, "650 nm": 53}, "permittivity_at_633_nm": {"ε1": 2.0, "ε2": 20}, "interband_ε2": {"0.5 eV": 38, "0.75 eV": 40, "1 eV": 34, "1.25 eV": 35, "1.5 eV": 26, "2 eV": 20, "3 eV": 14, "5 eV": 9.4}, "colour_CIELAB": {"L*": 77, "a*": 0, "b*": 1, "C*": 1}, "sunlight_absorbed_by_an_opaque_piece_percent": 45, "daylight_through_a_10_nm_film_percent": 23, "width_of_hyperbolic_range_eV": 0.0, "absorption_of_a_small_sphere_in_water_um2_per_um3": {"400 to 700 nm": 14, "700 to 1350 nm": 5.2}, "mean_interband_ε2_from_800_to_2500_nm": 35}, "ground_state": {"method": "r²SCAN", "program": "dft", "energy_above_hull_meV_per_atom": 0, "magnetic_order": "none"}, "notes_on_the_results": {"notes": ["The free electrons' plasma energy is 2.77 eV (3.9 along a, 2.1 along b and 1.9 along c). The plasmon is given for light polarised along a, where the crystal conducts best. That polarisation's ε₁ first rises through zero at 1.54 eV, but with an ε₂ of 13 that is too damped to count as a plasmon. The lowest zero that is sharp, or has little loss, is the plasmon at 16.00 eV.", "Up to 8 eV, the mean ε₂ of the transitions between bands has a local peak of 11 at 5.7 eV. For light polarised along a, the ε₂ of the transitions between bands is already over 1 at 0.3 eV, the lowest energy that is looked at, so no onset is given. A clear window, in which it stays under 1 just above the plasmon, is looked for only where the plasmon lies under 5 eV.", "At 633 nm, by axis, ε is 8.3 + 16i along a, −0.65 + 23i along b and −1.7 + 22i along c. Depending on the polarisation, it reflects 45% along a, 56% along b and 57% along c, a contrast of 12 points.", "The absorption of a small sphere of it in water has no strong, clear peak between 0.5 and 5 eV, but rises to 48 μm² per μm³ by 5 eV. The sphere's plasmon needs ε₁ near −3.5 and a small ε₂.", "From 2.73 eV to 4.28 eV, ε₁ is negative for one polarisation and positive for another, and that is the widest of several such stretches. But to count as hyperbolic it has to be larger in size than ε₂ in both, and no such range is 0.05 eV wide. Within that stretch it comes nearest at 3.92 eV, where ε is 2.7 + 11i along a, −1.3 + 8.5i along b and −2.1 + 9.2i along c."]}, "run_times": {"this_property": ["r²SCAN single point with independent-particle optics (9 atoms, 420 k-points, 210-point k-mesh for the optics, 130 bands, k·p interpolation between the k-points): 1.7 min on 4 vCPUs (AMD EPYC)."]}}